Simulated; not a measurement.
{"title": "Selective deposition: H₂ [hydrogen] on what RuO₄ [ruthenium tetroxide] leaves on amorphous HfO₂ with 6.7 OH per nm²", "notation": "A star marks what is bound to the surface. ·H marks a molecule or ligand that has taken up a hydrogen. ·H₂ marks one that has taken up two. Where an atom is called the face's, it may be the fragment's.", "series": [{"series": "Selective deposition: H₂ [hydrogen] on what RuO₄ [ruthenium tetroxide] leaves on each surface", "what_changes": "the surface"}, {"series": "Selective deposition: H₂ [hydrogen] on what each precursor leaves on amorphous HfO₂ with 6.7 OH per nm²", "what_changes": "the precursor"}, {"series": "Selective deposition: each co-reactant on what RuO₄ [ruthenium tetroxide] leaves on amorphous HfO₂ with 6.7 OH per nm²", "what_changes": "the co-reactant"}], "method": {"slab": "The slab was cut from a glass that the learned potential PET-MAD-S 1.6 quenched from the melt, and that r²SCAN+rVV10 relaxed to zero stress. Its lower part is held, and carries three split water molecules. That potential placed the water, and annealed the slab, and r²SCAN+rVV10 then chose among several forms. It carries the product of the fastest first reaction that was found, O–H* + RuO₄ → O–RuO₃(OH)*. For this record DFT relaxed all but the 49 held atoms of the slab's 110 (Hf₂₈RuH₁₄O₆₇), in a periodic cell of 11.05 by 10.82 Å at 92° (1.19 nm²) that is 30 Å high.", "dft": "Plane-wave PAW DFT, with a cutoff of 540 eV (around which the plane waves fade out), the Γ point alone, Gaussian smearing of 0.01 eV and a dipole correction. Each gas is one molecule in a box, at the same cutoff. Structures were converged on r²SCAN+rVV10's own forces, to 0.03 eV/Å unless a doubt says otherwise, by our optimiser, in which a learned potential only chooses the next point. Each energy is then a single point with a search for lower electronic states, magnetic ones included. The values in HSE06-D3(BJ), optB88-vdW and rev-vdW-DF2 are such single points on r²SCAN+rVV10's structures, and not those methods' own minima or saddles. ωB97M-V was run only where r²SCAN+rVV10 gives the slab a gap of over 1.2 eV in all the states concerned.", "search_for_poses": "The bound state is the lowest unreacted one that the searches for reactions met, so only places near the reacting sites were tried.", "search_for_reactions": "The sorts of reaction were chosen by rule, from the molecule's groups and the face's sites. Each was searched with the potential PET-MAD (PET-MAD-S 1.6, learned from r²SCAN without spin), with D3(BJ) added, from many docked starts at a few sites of each kind, by climbing from half-made bonds and by driving them. A second search with a learned potential proposed further paths. DFT followed the likeliest paths of the likeliest sorts, going by their tops and by how firmly their products are held. A product is its own path's, and a lower one may lie at another site. A saddle has a negative curvature in DFT, and was followed down on both sides. No barrier was searched for between the gas, the bound state and a path's own start. A lower path, or another reaction altogether, may exist.", "warnings": "The optimiser's points go through the program's interface for dynamics, which can warn of a trajectory's energy whenever the search jumps to an unrelated structure. A real change of electronic state at a given structure shows against its single point, and is then listed as a doubt.", "states": "All of these are r²SCAN+rVV10's, unless a key names another method. An atom's number is its place in the cell, and a bonded neighbour is any atom within about 1.3 times the sum of the covalent radii, which at a saddle can be a mere contact. Energies count from the surface before the step, with any arriving gas far away. An imaginary wavenumber is from DFT's curvature along a direction that the optimiser's model gave, so its size is a lower limit. Atoms' moments are Hirshfeld's. A slab's gap and edges are those of the whole thin slab at its k-points, surface states and underside included, so they aren't the material's own. Where a molecule has no bound empty level, its LUMO is a state of its box. The dipole is the whole cell's, and is positive where its positive end is on top. Lists of vibrations hold the other atoms still, and so can give a smaller imaginary one. Positions are those of the molecule and the atoms that hold it, with the vacuum along +z."}, "known_errors": ["This method's transition states missed our check against measurements: r²SCAN+rVV10 put 18 of 19, mostly of small molecules on silicon and metals, lower against the gas than experiments do, and was off by 0.38 eV on average (76% of their mean size, or 3.7 decades in a rate at 250 °C), and rev-vdW-DF2 by 0.30 eV (59%). A second check judged r²SCAN+rVV10's mean errors by pass marks that we fixed beforehand. Its measurements are mostly of small molecules, and its desorptions mostly of weakly bound ones, near 200 K. The 55 free-energy barriers to desorption from metals were 22% off, mostly too high, which passes, but is no better than guessing one value for all (rev-vdW-DF2 was 30% off, mostly too low, and misses). Without Au and Ag r²SCAN+rVV10's error is 32%, which would miss. The 31 on bare oxides and graphite were 18% off, which passes (rev-vdW-DF2 was 29% off, and misses). The 20 prefactors of desorption were 1.5 decades off, mostly too high, which only just passes, but is no better than guessing one value for all. The 16 free-energy barriers to a first reaction on metals were 26% off, mostly too low, which misses (rev-vdW-DF2 was 26% off, mostly too low, and misses). The 14 free-energy barriers to a layer's decomposition on metals were 51% off, mostly too high, which misses, and is no better than guessing one value for all (rev-vdW-DF2 was 50% off, and misses). The worst was four times too high, in a perfect layer that left its fragments no free site, and 3 more layers gave no value. The 10 chances that a precursor reacts at a collision were 4.2 decades off, too high in 8, which misses, and is no better than guessing one value for all (rev-vdW-DF2 was 4.0 decades off, too high in 8, and misses). About half of those references are our estimates from the dose that saturates a face, whereas the calculation is for its best site. The 12 chances that H₂ or CH₄ reacts at a collision with a metal were 1.6 decades off, too high in 12, which passes (rev-vdW-DF2 was 1.0 decades off, too high in 10, and passes). The 43 full layers' densities were 27% off, which misses. On metals the outcome was right for 42 of 43 molecules that react on heating, and 18 of 27 that leave whole, which misses. Another 5 of its slowest cases hadn't ended. No rate was checked for a precursor of Mo, Ru or Hf, on a native oxide, or for any precursor on a layer.", "In r²SCAN+rVV10, 39 bound states moved by 0.02 eV on average (1% of the binding), and by 0.2 eV at most. The tops of 34 fastest reactions moved by 0.11 eV (11% of the barrier): four were lower by 0.1 to 0.5 eV, and three were higher, the worst by 0.8 and 1.2 eV. Once a slower reaction's top fell by 0.5 eV, which made it the fastest. Both searches share their potentials and their rules for sites, so they can miss the same path.", "Outside the rates, energies are electronic ones, extrapolated to no smearing, with no zero-point, thermal or entropy terms and no spin–orbit coupling. They hold for this slab and coverage, and the slab's size wasn't varied for this case.", "The face is one ideal slab, without steps, defects or impurities other than any that its description names, and it carries one such molecule in each cell.", "These are calculated steps on ideal slabs, and no forecast of whether or where a film grows, even where the methods agree. A rule that we built on such steps called 22 of 50 published cases of selective deposition rightly (44%), where always saying “no selectivity” gets 25."], "doubts": ["This is one patch of 1.2 nm² of one glass, whose sites differ from each other and from other patches'."], "binding": {"value": {"quantity": "adsorption energy, which is negative where it binds. With its sign turned it's the barrier to desorption, if none lies in the way of adsorption", "eV": {"r²SCAN+rVV10": -0.12, "HSE06-D3(BJ)": -0.15, "optB88-vdW": -0.15, "rev-vdW-DF2": -0.11}, "agreement": "The slab's 4 methods with dispersion agree on the sign, and span 0.04 eV, or 33% of r²SCAN+rVV10's value."}, "held_by": "no bond or hydrogen bond, going by distances", "shortest_distances_Å": {"its H to the face's Hf": 3.52}, "states": {"the surface alone": {"bonded_neighbours_Å": {"Hf52": "O43 2.02, O44 2.05, O63 2.08, O66 2.12, O61 2.13, O34 2.15", "Hf73": "O59 1.96, O63 2.04, O76 2.07, O77 2.10, O66 2.24, O67 2.25"}, "bader_charges_e": {"Hf52": 2.75, "Hf73": 2.68}, "gap_eV": {"r²SCAN+rVV10": 0.46, "HSE06-D3(BJ)": 1.27}, "band_edges_from_the_vacuum_eV": {"r²SCAN+rVV10": {"highest_filled": -6.23, "lowest_empty": -5.77}, "HSE06-D3(BJ)": {"highest_filled": -6.87, "lowest_empty": -5.6}}, "dipole_e_Å": 0.1}, "the free molecule": {"bonded_neighbours_Å": {"H111": "H112 0.74"}, "bader_charges_e": {"H111": 0.0}, "homo_lumo_gap_eV": {"r²SCAN+rVV10": 10.91, "HSE06-D3(BJ)": 11.49}}, "the bound molecule": {"bonded_neighbours_Å": {"Hf52": "O43 2.02, O44 2.05, O63 2.07, O66 2.12, O61 2.13, O34 2.14", "Hf73": "O59 1.96, O63 2.04, O76 2.07, O77 2.10, O66 2.23, O67 2.25", "H111": "H112 0.75"}, "bader_charges_e": {"Hf52": 2.74, "Hf73": 2.68, "H111": 0.02, "sum over the atoms from the gas": -0.01}, "gap_eV": {"r²SCAN+rVV10": 0.46, "HSE06-D3(BJ)": 1.27}, "dipole_e_Å": 0.11}}, "vibrations": {"method": "r²SCAN+rVV10, harmonic, with imaginary wavenumbers written as negative", "moving_atoms": "H2", "zero_point_energy_less_the_reactants_eV": 0.05, "wavenumbers_per_cm": [4345, 310, 267, 190, 128, 46]}, "positions_Å": "O34 7.73 4.50 11.96; O43 6.85 1.81 12.20; O44 5.79 4.27 13.57; Hf52 7.49 3.13 13.59; O59 7.00 -0.37 13.51; O61 8.29 4.70 14.80; O63 8.85 1.72 14.28; O66 6.51 1.89 14.99; O67 8.23 -2.06 14.89; Hf73 7.90 0.15 15.17; O76 9.92 -0.29 15.39; O77 6.60 0.20 16.81; H111 8.30 3.12 17.02; H112 8.59 2.74 17.61"}, "reactions": [{"sort": "addition of its H–H to the fragment's oxygen", "equation": "RuO₃(OH)* + H₂ → (RuO₃(OH)·H₂)*, with its H–H bond parted", "reacting_bonds": {"where_the_path's_search_began": "with its H going to an oxo ligand, and the H to an O atom bonded to one Ru", "bonds_to_form": ["H111–O109", "H112–O108"], "bonds_to_break": ["H111–H112"]}, "outcome": "One saddle was found on the path.", "values": [{"quantity": "barrier, from the bound molecule to the highest saddle", "eV": {"r²SCAN+rVV10": 0.25, "HSE06-D3(BJ)": 0.11, "optB88-vdW": 0.25, "rev-vdW-DF2": 0.19}, "agreement": "The slab's 4 methods with dispersion span 0.14 eV, or 56% of r²SCAN+rVV10's value."}, {"quantity": "energy of the highest saddle, from the reactants apart", "eV": {"r²SCAN+rVV10": 0.12, "HSE06-D3(BJ)": -0.04, "optB88-vdW": 0.1, "rev-vdW-DF2": 0.08}, "agreement": "The slab's 4 methods with dispersion disagree on the sign, and span 0.16 eV, or 133% of r²SCAN+rVV10's value."}, {"quantity": "reaction energy with all the products on the surface, from the reactants apart", "eV": {"r²SCAN+rVV10": -3.49, "HSE06-D3(BJ)": -4.52, "optB88-vdW": -3.01, "rev-vdW-DF2": -3.05}, "agreement": "The slab's 4 methods with dispersion agree on the sign, and span 1.51 eV, or 43% of r²SCAN+rVV10's value."}], "states": [{"state": "the path's start", "is": "a minimum", "energy_eV": -0.12, "lengths_Å": {"H111–O109": 3.45, "H112–O108": 5.59, "H111–H112": 0.75}, "bonded_neighbours_Å": {"O108": "Ru106 1.70", "O109": "Ru106 1.75, Hf71 2.29", "H111": "H112 0.75", "H112": "H111 0.75"}, "bader_charges_e": {"O108": -0.57, "O109": -0.77, "H111": 0.02, "H112": -0.03, "sum over the atoms from the gas": -0.01}, "gap_eV": {"r²SCAN+rVV10": 0.46, "HSE06-D3(BJ)": 1.27}, "dipole_e_Å": 0.11}, {"state": "the saddle", "is": "a saddle", "energy_eV": 0.12, "lengths_Å": {"H111–O109": 1.8, "H112–O108": 1.73, "H111–H112": 0.79}, "angles_deg": {"H112–H111–O109": 120, "H111–H112–O108": 120}, "imaginary_wavenumber_per_cm": 450, "bonded_neighbours_Å": {"O108": "Ru106 1.72", "O109": "Ru106 1.75, Hf71 2.41", "H111": "H112 0.79", "H112": "H111 0.79"}, "bader_charges_e": {"O108": -0.57, "O109": -0.74, "H111": 0.07, "H112": 0.06, "sum over the atoms from the gas": 0.13}, "gap_eV": {"r²SCAN+rVV10": 0.48, "HSE06-D3(BJ)": 1.32}, "dipole_e_Å": 0.14, "other_bonds_since_the_reactants": "O103–Ru106 parted"}, {"state": "the path's end", "is": "a minimum", "energy_eV": -3.49, "lengths_Å": {"H111–O109": 0.99, "H112–O108": 0.97, "H111–H112": 2.19}, "bonded_neighbours_Å": {"O108": "H112 0.97, Ru106 1.90", "O109": "H111 0.99, Ru106 1.96, Hf71 2.35", "H111": "O109 0.99", "H112": "O108 0.97"}, "bader_charges_e": {"O108": -0.98, "O109": -1.11, "H111": 0.62, "H112": 0.56, "sum over the atoms from the gas": 1.18}, "gap_eV": {"r²SCAN+rVV10": 1.45, "HSE06-D3(BJ)": 2.48}, "dipole_e_Å": 0.23, "other_bonds_since_the_reactants": "O103–Ru106 parted"}], "vibrations_at_its_top": {"method": "r²SCAN+rVV10, harmonic, with imaginary wavenumbers written as negative", "moving_atoms": "H2O2", "zero_point_energy_less_the_reactants_eV": 0.09, "wavenumbers_per_cm": [3561, 825, 785, 729, 676, 537, 493, 378, 282, 235, 195, -431]}, "positions_Å": {"the saddle": "Hf71 7.43 6.67 15.40; Ru106 7.15 7.35 18.53; O108 7.02 6.50 20.02; O109 7.91 6.03 17.67; H111 8.06 4.82 18.98; H112 7.78 4.98 19.70", "the path's end": "Hf71 7.41 6.71 15.43; Ru106 6.81 7.88 18.43; O108 6.49 6.93 20.05; O109 7.56 6.21 17.72; H111 6.91 5.53 17.99; H112 7.08 6.16 20.07"}}, {"sort": "transfer of its hydrogen to the fragment's O", "equation": "RuO₃(OH)* + H₂ → RuHO₂(OH)₂*", "reacting_bonds": {"where_the_path's_search_began": "at the grafted Ru, with the molecule's hydrogen going straight to the O", "bonds_to_form": ["H112–O109", "Ru106–H111"], "bonds_to_break": ["H111–H112"]}, "outcome": "One saddle was found on the path.", "doubts": ["Some of these results are doubtful; see the notes after them."], "values": [{"quantity": "barrier, from the bound molecule to the highest saddle", "eV": {"r²SCAN+rVV10": 1.9, "HSE06-D3(BJ)": 1.58, "optB88-vdW": 2.07, "rev-vdW-DF2": 2.0}, "agreement": "The slab's 4 methods with dispersion span 0.49 eV, or 26% of r²SCAN+rVV10's value."}, {"quantity": "energy of the highest saddle, from the reactants apart", "eV": {"r²SCAN+rVV10": 1.78, "HSE06-D3(BJ)": 1.42, "optB88-vdW": 1.92, "rev-vdW-DF2": 1.88}, "agreement": "The slab's 4 methods with dispersion agree on the sign, and span 0.50 eV, or 28% of r²SCAN+rVV10's value."}, {"quantity": "reaction energy with all the products on the surface, from the reactants apart", "eV": {"r²SCAN+rVV10": -0.25, "HSE06-D3(BJ)": -0.78, "optB88-vdW": -0.16, "rev-vdW-DF2": -0.21}, "agreement": "The slab's 4 methods with dispersion agree on the sign, and span 0.62 eV, or 248% of r²SCAN+rVV10's value."}], "notes": ["In HSE06-D3(BJ) the atoms' moments differ much from r²SCAN+rVV10's in the path's end.", "rev-vdW-DF2's values are less sure, since the program warned of the path's start (changed order)."], "states": [{"state": "the saddle", "is": "a saddle", "energy_eV": 1.78, "lengths_Å": {"H112–O109": 1.28, "Ru106–H111": 2.03, "H111–H112": 0.97}, "angles_deg": {"H111–H112–O109": 145, "H112–H111–Ru106": 75}, "imaginary_wavenumber_per_cm": 1565, "bonded_neighbours_Å": {"Ru106": "O110 1.70, O108 1.72, O100 1.79, O109 1.93, O107 2.20, H112 2.01", "O109": "Ru106 1.93, Hf71 2.18", "H111": "H112 0.97", "H112": "H111 0.97, Ru106 2.01"}, "bader_charges_e": {"Ru106": 2.22, "O109": -0.99, "H111": -0.25, "H112": 0.39, "sum over the atoms from the gas": 0.14}, "moments_muB": {"cell": 0.0, "Ru106": 0.48, "O50": -0.46, "O41": -0.42, "O100": 0.22}, "gap_eV": {"r²SCAN+rVV10": 0.38, "HSE06-D3(BJ)": 1.78}, "dipole_e_Å": -0.21, "other_bonds_since_the_reactants": "H105–O107 formed, and O77–H105 and O103–Ru106 parted"}, {"state": "the path's end", "is": "a minimum", "energy_eV": -0.25, "lengths_Å": {"H112–O109": 0.97, "Ru106–H111": 1.59, "H111–H112": 1.9}, "bonded_neighbours_Å": {"Ru106": "H111 1.59, O110 1.71, O108 1.72, O100 1.78, O107 1.98, O109 2.06", "O109": "H112 0.97, Ru106 2.06, Hf71 2.32", "H111": "Ru106 1.59", "H112": "O109 0.97"}, "bader_charges_e": {"Ru106": 2.19, "O109": -1.07, "H111": 0.07, "H112": 0.58, "sum over the atoms from the gas": 0.65}, "gap_eV": {"r²SCAN+rVV10": 0.03, "HSE06-D3(BJ)": 1.17}, "dipole_e_Å": 0.47, "other_bonds_since_the_reactants": "O103–Ru106 parted"}], "notes_on_the_results": {"doubts": ["By the path's start, O77–H105 parted too. The energies include that.", "The program warned of the electronic state or energy of the path's start (changed order).", "The program warned of the electronic state or energy of the saddle (changed order)."]}}], "other_sorts_that_were_searched": [{"sort": "transfer of its hydrogen to the fragment's OH", "equation": "RuO₃(OH)* + H₂ → RuHO₃* + H₂O", "outcome": "The potential ranked it behind those above, so DFT didn't follow it."}], "rates": {"about": "Rates are by transition-state theory, from each named method's energies on r²SCAN+rVV10's structures, with a value for each temperature. The spread is the range of the methods' logarithms. rev-vdW-DF2 and optB88-vdW are close kin, so their agreement shows little. Gases are ideal, with their translation, rigid rotation, symmetry number and spin. Calculated vibrations are r²SCAN+rVV10's harmonic ones, of the whole molecule and of the surface's light atoms that it engages. A small imaginary one counts as real, and any under 50 cm⁻¹ is raised to that. Estimated vibrations come from a rule of ours, which turns a gas's rigid motions into soft vibrations and is fitted to calculated ones, so their prefactors are only typical ones. On 919 calculated states, most of them outside that fit, it misses the free energy's thermal part by 12% on average (about 13-fold in a rate at 280 °C), and by far more with bulky ligands, so it's shifted to match a like calculated state where there is one. Where H₂ meets a precursor's fragment, the estimate for a top or an added product is instead the median of the like calculated ones, which misses those by 7% on average. Every site is taken to cover 0.2 nm², to match the calculated one, to ignore its neighbours and to trap each molecule that strikes it while it's empty. Desorption follows from that by detailed balance. “At once” marks a constant over kT/h, about 10¹³ s⁻¹, where this theory fails and no spread is given. A reaction's rate is how fast an unreacted site is converted for good, if that were its only reaction. A product can fall back until its by-product leaves, or until a further step uses it up, which is assumed to take a second. Only the time that a site spends unreacted is counted, so a rate can exceed that step's. The rate includes the wait for a molecule, so it can't exceed the collisions, and methods that all reach that limit may still differ on the barrier. Tunnelling, other conformers and a weakly bound molecule's free gliding are left out, so the spread isn't the whole error. These are single steps on an ideal face, and not rates of growth.", "celsius": [150, 250, 350, 450], "gas_pressure_Pa": 10, "log10_collisions_with_a_site_per_second": [5.3, 5.2, 5.2, 5.1], "the_whole_molecule": {"vibrations": "calculated", "entropy_of_adsorption_J_per_mol_K_at_250_C_and_1_bar": -70, "desorption": {"log10_prefactor_per_second_at_250_C": 12.7, "arrhenius_activation_energy_eV_at_250_C": {"r²SCAN+rVV10": 0.03, "rev-vdW-DF2": 0.02, "optB88-vdW": 0.06, "HSE06-D3(BJ)": 0.06}, "log10_rate_constant_per_second": {"r²SCAN+rVV10": [12.2, 12.3, 12.4, 12.4], "rev-vdW-DF2": [12.4, 12.4, 12.5, 12.5], "optB88-vdW": [11.9, 12.1, 12.2, 12.2], "HSE06-D3(BJ)": [11.9, 12.1, 12.2, 12.2], "spread": [0.5, 0.3, 0.3, 0.3]}}, "log10_share_of_sites_taken_if_it_did_not_react": {"r²SCAN+rVV10": [-7.0, -7.1, -7.2, -7.2], "rev-vdW-DF2": [-7.1, -7.2, -7.3, -7.3], "optB88-vdW": [-6.7, -6.9, -7.0, -7.1], "HSE06-D3(BJ)": [-6.7, -6.9, -7.0, -7.1], "spread": [0.4, 0.3, 0.3, 0.2]}}, "reactions": [{"equation": "RuO₃(OH)* + H₂ → (RuO₃(OH)·H₂)*, with its H–H bond parted", "vibrations": "calculated", "over_its_transition_state_from_the_bound_molecule": {"log10_prefactor_per_second_at_250_C": 10.8, "arrhenius_activation_energy_eV_at_250_C": {"r²SCAN+rVV10": 0.23, "rev-vdW-DF2": 0.17, "optB88-vdW": 0.24, "HSE06-D3(BJ)": 0.09}, "log10_rate_constant_per_second": {"r²SCAN+rVV10": [8.0, 8.6, 8.9, 9.2], "rev-vdW-DF2": [8.7, 9.1, 9.4, 9.6], "optB88-vdW": [7.9, 8.5, 8.8, 9.1], "HSE06-D3(BJ)": [9.7, 9.9, 10.0, 10.1], "spread": [1.8, 1.4, 1.2, 1.0]}}, "log10_reverse_rate_constant_per_second": {"r²SCAN+rVV10": [-27.2, -19.4, -14.2, -10.3], "rev-vdW-DF2": [-21.4, -14.7, -10.2, -6.9], "optB88-vdW": [-21.3, -14.6, -10.1, -6.8], "HSE06-D3(BJ)": [-37.6, -27.8, -21.2, -16.4], "spread": [16.3, 13.2, 11.1, 9.6]}, "log10_chance_that_a_colliding_molecule_reacts_before_it_leaves": {"r²SCAN+rVV10": [-4.2, -3.8, -3.5, -3.2], "rev-vdW-DF2": [-3.7, -3.3, -3.1, -2.9], "optB88-vdW": [-4.0, -3.6, -3.3, -3.1], "HSE06-D3(BJ)": [-2.3, -2.2, -2.1, -2.1], "spread": [1.9, 1.6, 1.4, 1.1]}, "log10_rate_per_site_per_second_if_it_were_the_only_reaction": {"r²SCAN+rVV10": [1.0, 1.4, 1.7, 1.9], "rev-vdW-DF2": [1.6, 1.9, 2.1, 2.2], "optB88-vdW": [1.3, 1.6, 1.9, 2.0], "HSE06-D3(BJ)": [3.0, 3.0, 3.0, 3.1], "spread": [2.0, 1.6, 1.3, 1.2]}}, {"equation": "RuO₃(OH)* + H₂ → RuHO₂(OH)₂*", "vibrations": "calculated and estimated", "over_its_transition_state_from_the_bound_molecule": {"log10_prefactor_per_second_at_250_C": 10.2, "log10_rate_constant_per_second": {"r²SCAN+rVV10": [-12.1, -7.9, -5.0, -2.9], "rev-vdW-DF2": [-13.3, -8.8, -5.7, -3.5], "optB88-vdW": [-14.1, -9.5, -6.3, -4.0], "HSE06-D3(BJ)": [-8.3, -4.7, -2.3, -0.6], "spread": [5.8, 4.8, 4.0, 3.4]}}, "log10_rate_per_site_per_second_if_it_were_the_only_reaction": {"r²SCAN+rVV10": [-19.1, -15.0, -12.2, -10.3], "rev-vdW-DF2": [-20.4, -16.0, -13.0, -10.9], "optB88-vdW": [-20.8, -16.3, -13.3, -11.2], "HSE06-D3(BJ)": [-14.9, -11.6, -9.3, -7.7], "spread": [5.9, 4.7, 4.0, 3.5]}}]}, "notes_on_the_results": {"doubts": ["The fragment is taken as given. By r²SCAN+rVV10 at 250 °C and 10 Pa it forms at 10^-4.3 s⁻¹ for each site, and falls back at 10^9.5 s⁻¹."]}, "run_times": ["r²SCAN+rVV10 relaxation, with the learned potential PET-MAD choosing the steps, 10 runs (110 to 112 atoms): 136 to 2,569 s each on 16 vCPUs (AMD EPYC, Intel Xeon).", "r²SCAN+rVV10 single point, with a search for lower electronic states, 19 runs (110 to 112 atoms): 160 to 990 s each on 16 vCPUs (AMD EPYC, Intel Xeon).", "r²SCAN+rVV10 relaxation of a molecule in the DFT code, with the learned potential PET-MAD choosing the steps (2 atoms): 13 s on 8 vCPUs (AMD EPYC).", "r²SCAN+rVV10 single point of a molecule in the DFT code, with a search for lower electronic states (2 atoms): 18 s on 8 vCPUs (AMD EPYC).", "search for the step's paths with the learned potential PET-MAD and D3(BJ), 3 runs (112 atoms): 1,852 to 5,464 s each on 16 vCPUs (AMD EPYC).", "first guesses at the step's saddles with the learned potential PET-MAD and D3(BJ), 3 runs (112 atoms): 488 to 626 s each on 16 vCPUs (AMD EPYC).", "searches for saddles and their ends with a learned potential, and not DFT, 9 runs (112 atoms): 26 to 204 s each on one shared H100.", "turning groups about their bonds, with no energies, 3 runs: 2 s each on 4 vCPUs (Intel Xeon).", "checks of the proposed structures with the learned potential PET-MAD and D3(BJ), 3 runs (112 atoms): 318 to 388 s each on 8 vCPUs (Intel Xeon).", "r²SCAN+rVV10 search for saddles and their ends in the DFT code, with the learned potential PET-MAD choosing the steps, 3 runs (112 atoms): 1,588 to 3,334 s each on 32 vCPUs (AMD EPYC, Intel Xeon).", "anneals by molecular dynamics, and relaxations with a learned potential, and not DFT, 2 runs (112 atoms): 23 to 91 s each on one shared H100.", "rev-vdW-DF2 single point of a molecule in the DFT code, with a search for lower electronic states (2 atoms): 10 s on 8 vCPUs (AMD EPYC).", "optB88-vdW single point of a molecule in the DFT code, with a search for lower electronic states (2 atoms): 10 s on 8 vCPUs (AMD EPYC).", "HSE06-D3(BJ) single point of a molecule in the DFT code, with a search for lower electronic states (2 atoms): 9 s on 8 vCPUs (AMD EPYC).", "rev-vdW-DF2 single point, with a search for lower electronic states (110 atoms): 119 s on 16 vCPUs (AMD EPYC).", "optB88-vdW single point, with a search for lower electronic states (110 atoms): 142 s on 16 vCPUs (AMD EPYC).", "HSE06-D3(BJ) single point, with a search for lower electronic states (110 atoms): 30 s on one H100.", "rev-vdW-DF2 single points on 3 structures in the DFT code, with a search for lower electronic states, 2 runs (112 atoms): 375 to 649 s each on 16 vCPUs (AMD EPYC).", "optB88-vdW single points on 3 structures in the DFT code, with a search for lower electronic states, 2 runs (112 atoms): 232 to 668 s each on 16 vCPUs (AMD EPYC).", "HSE06-D3(BJ) single points on 3 structures in the DFT code, with a search for lower electronic states, 2 runs (112 atoms): 88 to 93 s each on one H100.", "r²SCAN+rVV10 force constants by finite differences in the DFT code, 5 runs (110 to 112 atoms): 145 to 706 s each on 16 vCPUs (AMD EPYC, Intel Xeon).", "r²SCAN+rVV10 force constants by finite differences in the DFT code (2 atoms): 25 s on 8 vCPUs (AMD EPYC)."]}